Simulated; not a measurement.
{"formula": "Rb3CeSc2Te6", "space_group": "C2/m", "property": "electric field gradients and quadrupole couplings", "method": {"name": "r²SCAN+rVV10", "program": "dft", "known_error": "In our tests on 74 crystals, none a known magnet or with a U, 83 quadrupole couplings lay typically 10% from the measured ones, but small ones can be far off, and in four salts with nearly degenerate d orbitals Fe's Mössbauer splittings were mostly 1.6 to 3 times too large."}, "notes": ["The gradients are for atoms at rest. Vzz is the tensor's principal value of largest size. A coupling is the size of eQVzz/h, for the isotope's tabulated quadrupole moment Q (Stone, IAEA, INDC(NDS)-0833, 2021). A site's number counts its element's sites in the structure's order.", "Spin–orbit coupling is left out, which can move the gradients at and beside Ce and Te. In our tests it moved some heavy elements' by next to nothing, and Bi's in Bi₂Se₃ by over half.", "The gradients are those of the magnetic state, whose order, uneven filling of the orbitals or slight distortion can give a site a gradient or an asymmetry that the structure's symmetry forbids. Where it makes a site's atoms differ, the largest is given. An NQR line leaves out the hyperfine field of that order, which would split it.", "The remaining notes are on the crystal's structure and ground state.", "r²SCAN leaves the 4f electron of trivalent Ce at the Fermi level, which can make an insulator a metal. A partly filled 4f shell has several states in r²SCAN, and a calculation can end in one that is up to 0.1 eV per atom above the lowest.", "The ground state leaves out spin–orbit coupling, which may narrow its gap.", "Beside the open 4f shell of trivalent Ce, Eu or Yb, the gap in r²SCAN+rVV10 usually opens at the 4f levels, and was 4 to 8 times too narrow in our tests on five oxides.", "r²SCAN+rVV10 can choose the wrong magnetic order, or give one to a crystal that really has none."], "caution": "The crystal's structure or ground state is in some doubt; see the notes after the results.", "structure": {"cell": {"a": 7.672, "b": 13.287, "c": 8.787, "beta": 106.99}, "sites": [["Rb", "2a", 0, 0, 0], ["Rb", "4g", 0, 0.3401, 0], ["Ce", "2d", 0, 0.5, 0.5], ["Sc", "4h", 0, 0.1675, 0.5], ["Te", "4i", 0.2111, 0, 0.6944], ["Te", "8j", 0.2429, 0.3232, 0.6974]], "relaxed_in": "r²SCAN+rVV10", "starting_structure": "a calculated one from the Alexandria database"}, "values": {"sites": {"Rb1": {"Vzz_1e21_V_per_m2": -4.41, "asymmetry": 0.0, "isotope": "87Rb", "quadrupole_coupling_size_MHz": 14.2, "highest_NQR_line_MHz": 7.11}, "Rb2": {"Vzz_1e21_V_per_m2": -4.08, "asymmetry": 0.09, "isotope": "87Rb", "quadrupole_coupling_size_MHz": 13.2, "highest_NQR_line_MHz": 6.6}, "Ce": {"Vzz_1e21_V_per_m2": null}, "Sc": {"Vzz_1e21_V_per_m2": 0.09, "asymmetry": 0.03, "Vzz_axis": "towards a neighbouring Te", "isotope": "45Sc", "quadrupole_coupling_size_MHz": 0.481, "highest_NQR_line_MHz": 0.103}, "Te1": {"Vzz_1e21_V_per_m2": -6.86, "asymmetry": 0.44}, "Te2": {"Vzz_1e21_V_per_m2": -6.75, "asymmetry": 0.36}}}, "ground_state": {"method": "r²SCAN+rVV10", "program": "dft", "energy_above_hull_meV_per_atom": 14, "magnetic_order": "ferromagnetic", "kind_of_order_is_decided_in_this_method": false}, "notes_on_the_results": {"notes": ["In 10²¹ V/m², Vzz comes out as +2.05 (asymmetry 0.23) at Ce. That isn't given as a value, since the f shell may be partly filled, and this calculation can't be relied on for which of its orbitals are filled.", "The remaining notes are on the crystal's structure and ground state.", "The magnetic order is undecided, since the lowest states are too close to rank with confidence. The spins lie 7.7 Å or more apart and hardly couple, so they would be paramagnetic at all but the lowest temperatures."]}, "run_times": {"this_property": ["r²SCAN+rVV10 single point with electric field gradients, 2 runs (12 atoms, 96 k-points, spin-polarised): 1.7 to 2.3 min each on 16 vCPUs."]}}